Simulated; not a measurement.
{"formula": "Ba2PdAgAl6", "space_group": "R-3m", "property": "orbital make-up of the electronic states", "method": {"name": "r²SCAN, with Löwdin's projections of the states", "program": "our DFT code", "known_error": "In our tests on 61 crystals, our DFT code and VASP agreed within 0.05 eV on a centre and 1 point on a share nine times in ten, but another choice of orbitals often changes a share by 10 to 60% of itself, and typically moves a centre by 0.1 eV, or by 0.3 for an early metal's d and 0.7 for a metal's p."}, "notes": ["Our DFT code projects the states on free atoms' orbitals, made orthogonal by Löwdin's method, and our own script averages over energy, so counts and shares are approximate.", "A shell's centre is the mean energy of the middle 80% of its filled states, over all its element's atoms, and its marks are the means around their 10% and 90% points. Its count includes its share of the bonds, so a formally empty shell has one too.", "Energies are from the Fermi level, and states are counted down to −12 eV, or −17 for Ba 5p and Al 3p. A shell may have gaps between its marks, so its centre is a mean and needn't be a level. Weight in a distant band can pull a mark far out, and the centre too.", "Densities of states are of both spins, and are converged to about 5%, except beside narrow peaks and in dips. Those at the Fermi level are averaged over about 0.1 eV, so beside a steep edge they take in its tail.", "The rest of the states lies in shells that aren't named, such as most elements' outer s, or in no orbital, as between the atoms. Most metals' empty p shells aren't projected on, so their neighbours' counts and shares take in part of that weight.", "The empty d shell of Ba is projected on for the shares, and not for the counts.", "The d shell of Ba is wide enough to take in part of the neighbours' states, so its weight at the Fermi level can be too high.", "These states are calculated without spin–orbit coupling, which would split Ba 5p."], "values": {"filled_shells": {"Ba 5p": {"electrons_per_atom": 6.0, "centre_eV": -14.05, "lower_mark_eV": -14.3, "upper_mark_eV": -13.6}, "Pd 4d": {"electrons_per_atom": 9.4, "centre_eV": -4.53, "lower_mark_eV": -5.7, "upper_mark_eV": -3.1}, "Ag 4d": {"electrons_per_atom": 9.7, "centre_eV": -5.52, "lower_mark_eV": -6.3, "upper_mark_eV": -4.9}, "Al 3p": {"electrons_per_atom": 2.4, "centre_eV": -3.01, "lower_mark_eV": -7.2, "upper_mark_eV": -0.7}}, "states_at_the_fermi_level_per_eV_per_atom": 0.23, "mean_states_per_eV_per_atom_in_ranges_from_the_fermi_level": {"−1.5 to 0 eV": 0.43, "−0.3 to 0 eV": 0.24, "0 to 0.3 eV": 0.25, "0 to 1.5 eV": 0.4}, "shares_at_the_fermi_level_percent": {"Al 3p": 50, "Ba 5d": 25, "Pd 4d": 4, "Ag 4d": 3, "the rest": 19}, "states_at_the_fermi_level_per_eV_per_atom_of_its_element": {"Ba 5d": 0.29, "Pd 4d": 0.082, "Ag 4d": 0.06, "Al 3p": 0.19}}, "structure": {"cell": {"a": 6.669, "c": 18.388}, "sites": [["Ba", "6c", 0, 0, 0.2009], ["Pd", "3a", 0, 0, 0], ["Ag", "3b", 0, 0, 0.5], ["Al", "18h", 0.1312, 0.8688, 0.622]], "relaxed_in": "r²SCAN", "starting_structure": "a calculated one from the Alexandria database"}, "ground_state": {"method": "r²SCAN", "program": "our DFT code", "energy_above_hull_meV_per_atom": 38, "magnetic_order": "none"}, "notes_on_the_results": {"notes": ["Within 1.5 eV of the Fermi level the density of states, per eV and atom and averaged over about 0.1 eV, is highest (0.65) at the upper end of that range. Within 1.5 eV of the Fermi level it is lowest (0.22) at −0.05 eV."]}, "run_times": {"this_property": ["Our DFT code, r²SCAN single point with density of states, 2 runs (10 atoms, 7×7×7 k-mesh, 12×12×12 k-mesh for the density of states): 16 to 19 s each on 16 vCPUs (AMD EPYC).", "Of these, the runs added for the analysis of the shells (methods run: r²SCAN) used 5.1 vCPU-minutes.", "Of these, the runs added for the analysis of the Fermi level (methods run: r²SCAN) used 4.3 vCPU-minutes.", "A calculation may also rest on runs that weren't added for it."]}}